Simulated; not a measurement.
{"formula": "K4CePu3S8", "space_group": "R-3m", "property": "a calculation that gave no result", "of": {"calculation": "a fit to the energies of spin orders", "settings": {"transition": "Curie"}}, "method": {"name": "a fit to the energies of spin orders, for the crystal as relaxed in r²SCAN+rVV10", "program": "The DFT code for the ground state"}, "notes": ["The remaining notes are on the crystal's structure and ground state.", "r²SCAN leaves the 4f electron of trivalent Ce at the Fermi level, which can make an insulator a metal. A partly filled 4f shell has several states in r²SCAN, and a calculation can end in one that is up to 0.1 eV per atom above the lowest.", "A partly filled 5f shell has several states in r²SCAN, and a calculation can end in one that is up to 0.1 eV per atom above the lowest, with another gap and another ranking of the magnetic orders.", "r²SCAN puts the filled 5f levels of plutonium too high and the empty ones too low, so the real gap may be much wider than r²SCAN's.", "r²SCAN+rVV10 can choose the wrong magnetic order, or give one to a crystal that really has none."], "caution": "The crystal's structure or ground state is in some doubt; see the notes after the results.", "structure": {"cell": {"a": 8.316, "c": 21.691}, "sites": [["K", "3a", 0, 0, 0], ["K", "9e", 0.5, 0, 0], ["Ce", "3b", 0, 0, 0.5], ["Pu", "9d", 0.5, 0, 0.5], ["S", "6c", 0, 0, 0.2347], ["S", "18h", 0.1652, 0.8348, 0.0974]], "relaxed_in": "r²SCAN+rVV10", "starting_structure": "a calculated one from the Alexandria database"}, "ground_state": {"method": "r²SCAN+rVV10", "program": "dft", "energy_above_hull_meV_per_atom": 0, "magnetic_order": "ferromagnetic", "kind_of_order_is_decided_in_this_method": false}, "notes_on_the_results": {"notes": ["The calculation in r²SCAN+rVV10 gave no ordering temperature. The couplings were to be fitted to the energies of collinear orders. 14 runs were made, in cells of up to 32 atoms, of which 7 are left out, for moments that changed their sizes or directions. The k-meshes have 24 to 50 points. That leaves too few to fix the couplings, so there are no values. Spins that turn over or change size with their order don't follow a Heisenberg model.", "The remaining notes are on the crystal's structure and ground state.", "The ground state's moments on plutonium are the spins alone, without the orbital moments that spin–orbit coupling brings. The real moments on plutonium, and their order, may be quite different, or they may vanish.", "The magnetic order is undecided, since the lowest states are too close to rank with confidence."]}, "run_times": {"this_calculation": ["r²SCAN+rVV10 single point, 2 runs (16 atoms, 50 k-points, spin-polarised): 2.5 min each on 4 vCPUs (Intel Xeon).", "r²SCAN+rVV10 single point, 12 runs (spin-polarised): from 90 s (32 atoms, 25 k-points) to 17 min (32 atoms, 24 k-points) on 16 vCPUs (Intel Xeon), summing to 81 min.", "Together these used 22 vCPU-hours."]}}